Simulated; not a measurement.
{"formula": "Y2MgCo2", "space_group": "Immm", "property": "electric field gradients and quadrupole couplings", "method": {"name": "r²SCAN", "program": "dft", "known_error": "In our tests on 74 crystals, none a known magnet or with a U, 83 quadrupole couplings lay typically 10% from the measured ones, but small ones can be far off, and in four salts with nearly degenerate d orbitals Fe's Mössbauer splittings were mostly 1.6 to 3 times too large."}, "notes": ["The gradients are for atoms at rest. Vzz is the tensor's principal value of largest size. A coupling is the size of eQVzz/h, for the isotope's tabulated quadrupole moment Q (Stone, IAEA, INDC(NDS)-0833, 2021).", "The gradients are those of the magnetic state, whose order, uneven filling of the orbitals or slight distortion can give a site a gradient or an asymmetry that the structure's symmetry forbids. Where it makes a site's atoms differ, the largest is given. An NQR line leaves out the hyperfine field of that order, which would split it.", "The remaining notes are on the crystal's structure and ground state.", "r²SCAN puts the magnetic metals Cr, Fe and Co too low in energy beside many of their compounds, so one that has been made can seem unstable, most of all where that element is among its competing phases.", "r²SCAN can give a metal moments that are too large, or that the real one lacks, and can choose the wrong order."], "caution": "Some of these results are doubtful; see the notes after them.", "structure": {"cell": {"a": 4.242, "b": 5.686, "c": 8.379}, "sites": [["Y", "4i", 0, 0, 0.2942], ["Mg", "2b", 0, 0.5, 0.5], ["Co", "4g", 0, 0.3048, 0]], "relaxed_in": "r²SCAN", "starting_structure": "a calculated one from the Open Quantum Materials Database"}, "values": {"sites": {"Y": {"Vzz_1e21_V_per_m2": -3.2, "asymmetry": 0.98}, "Mg": {"Vzz_1e21_V_per_m2": 2.1, "asymmetry": 0.24, "isotope": "25Mg", "quadrupole_coupling_size_MHz": 10.1, "highest_NQR_line_MHz": 2.99}, "Co": {"Vzz_1e21_V_per_m2": 1.57, "asymmetry": 0.55, "Vzz_axis": "towards a neighbouring Co", "isotope": "59Co", "quadrupole_coupling_size_MHz": 15.9, "highest_NQR_line_MHz": 3.3}}}, "ground_state": {"method": "r²SCAN", "program": "dft", "energy_above_hull_meV_per_atom": 66, "magnetic_order": "antiferromagnetic"}, "notes_on_the_results": {"notes": ["By Löwdin's projections, Co's d orbitals hold 7.95 electrons, and dxy + dx²−y² − (dxz + dyz)/2 − dz² is +0.18, with z along the axis of Vzz. These counts move charge from anions to cations, so they compare only between sites with like neighbours, and to about 0.03 electron. A positive imbalance makes Vzz more positive, but uneven p orbitals, which aren't counted, often outweigh it.", "At Y and Mg, a coarser mesh of k-points may change the gradient by up to a quarter, or by 0.04 × 10²¹ V/m² where it is small.", "Where the asymmetry is near 1, Vzz's sign and axis say little.", "The remaining notes are on the crystal's structure and ground state.", "Another structure of this formula, one built by analogy with a form of Y₂Co₂Cd, in space group Cmmm, lies 62 meV per atom below the crystal.", "In its magnetic order, a distortion strains the crystal by up to 0.8%, which is averaged out in the structure that is given."]}, "run_times": {"this_property": ["r²SCAN single point with electric field gradients, 2 runs (10 atoms, spin-polarised): 2.9 min (960 k-points) and 3.2 min (2,000 k-points) on 16 vCPUs (Intel Xeon).", "r²SCAN single point (10 atoms, 432 k-points, spin-polarised): 75 s on 16 vCPUs (Intel Xeon).", "Together these used 2.0 vCPU-hours."]}}